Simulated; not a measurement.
{"formula": "La2MgTiO6", "space_group": "P2_1/c", "property": "surface energy and band edges", "of": {"face": "(1 1 -3)", "termination": "3 O, with O at 0.11 Å beneath it as cut"}, "method": {"name": "r²SCAN on a slab", "program": "dft"}, "notes": ["The cut breaks 15.9 La–O (2.44 to 3.10 Å), 4.6 Mg–O (2.07 Å) and 4.6 Ti–O (1.96 to 1.97 Å) bonds per nm², besides 4.6 La–O (3.19 Å) contacts, for the two new faces together.", "The slab is bare and stoichiometric. A learned potential (PET-OMat) chose its cut and starting positions, from which r²SCAN relaxed it.", "The remaining notes are on the crystal's structure and ground state.", "In a wide-gap oxide of Ti, V, Nb, Ta, Mo or W, the gap in r²SCAN is typically 0 to 15% below the measured edge of absorption, by our tests."], "caution": "Some of these results are doubtful; see the notes after them.", "structure": {"cell": {"a": 5.559, "b": 5.587, "c": 9.624, "beta": 125.19}, "sites": [["La", "4e", 0.2562, 0.032, 0.7495], ["Mg", "2a", 0, 0, 0], ["Ti", "2d", 0.5, 0, 0.5], ["O", "4e", 0.1795, 0.0172, 0.257], ["O", "4e", 0.2635, 0.7087, 0.0404], ["O", "4e", 0.3341, 0.2212, 0.0421]], "relaxed_in": "r²SCAN", "starting_structure": "a measured one from the Crystallography Open Database", "slab": {"atoms": 80, "thickness_A": 11.1, "surface_cell": {"a": 7.88, "b": 11.14, "gamma": 89.8}}}, "values": {"surface_energy_J_per_m2": null, "ionisation_energy_eV": null, "electron_affinity_eV": null}, "ground_state": {"method": "r²SCAN", "program": "dft", "energy_above_hull_meV_per_atom": 0, "magnetic_order": "none"}, "notes_on_the_results": {"notes": ["More than 3.5 Å below the face, neighbouring atoms move 0.6 Å against each other as the slab relaxes, so it may no longer be a piece of this crystal. So its figures are unreliable, and none is given as a value."], "on_the_method": {"known_error": "None applies, since it gives no value."}}, "run_times": {"this_property": ["The learned potential PET-OMat, first guess at the structure, which DFT may not use (20 atoms): 9 s on 4 vCPUs (AMD EPYC).", "The learned potential PET-OMat, screening and relaxations of candidate slabs, 3 runs (at most 128 atoms): from 63 s (1 face) to 9.0 min (14 faces) on 16 vCPUs, summing to 12 min.", "r²SCAN relaxation in a fixed cell, 5 runs (cell with vacuum): from 22 s (40 atoms, 9 k-points, 6 steps) to 55 s (80 atoms, 6 k-points, 8 steps) on 16 vCPUs (AMD EPYC), summing to 3.5 min.", "r²SCAN single point, 5 runs (cell with vacuum): from 16 s (40 atoms, 12 k-points) to 40 s (60 atoms, 12 k-points) on 16 vCPUs (AMD EPYC), summing to 2.4 min.", "r²SCAN single point, 5 runs: from 18 s (20 atoms, 60 k-points) to 32 s (40 atoms, 6 k-points, cell with vacuum) on 4 vCPUs (AMD EPYC), summing to 2.0 min.", "r²SCAN single point with band energies, 2 runs (60 atoms, 12 k-points, cell with vacuum): 73 s (bands at 29 k-points) and 93 s (bands at 22 k-points) on 16 vCPUs (AMD EPYC).", "r²SCAN single point with band energies, 2 runs (20 atoms, bands at 1 k-point): 8 s (24 k-points) and 9 s (36 k-points) on 4 vCPUs (AMD EPYC).", "HSE06 single point with band energies (20 atoms, 24 k-points, bands at 3 k-points): 26 s on 16 vCPUs (AMD EPYC).", "HSE06 single point, 2 runs (40 atoms, 6 k-points, cell with vacuum): 10 to 11 min each on 16 vCPUs (AMD EPYC).", "Together these used 11 vCPU-hours.", "These runs were for 3 cuts of its faces together."]}}